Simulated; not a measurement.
{"material": "amorphous SiO₂/largely crystalline HfO₂ with an oxide layer of 75% Gd and 25% B", "family": "dipole layers between amorphous silica and largely crystalline hafnia", "design": {"dopant": "B", "codopant": "Gd", "share": 75}, "added_cations_1e14_per_cm2": {"B": 1.81, "Gd": 5.44}, "method": "Learned potentials made this structure. NEP89 quenched the two films, and PET-MAD relaxed them, and then, with every mass set to 25 u, melted the middle of the stack at 5000 K, held it at 3200 K for 4.5 ps, cooled it to 1400 K in 9 ps and then to 100 K, and relaxed it. r²SCAN in VASP at 420 eV (PAW, Γ point, dipole correction) then relaxed it for up to 12 steps, towards 0.12 eV/Å. Atoms tagged 0 stayed where the potentials put them, and those tagged 2 moved as one body. A threshold shift is the vacuum step of a blank, which is the same stack with a layer of HfO₂, less this stack's. The learned potential is poor for open 4f shells, so it melted Y in place of Gd, and only the DFT relaxation tells the two apart. There Gd is trivalent, with its 4f electrons held in the core, so their levels are left out of the gap. Our DFT code has no PAW file of Eu, Gd or Yb with 4f in the core, so VASP calculated these cells. The undoped ones are our DFT code's.", "check_against_measurements": "This method missed its check: for six elements, differences between mean shifts were 0.32 V off, where 0.25 was allowed and predicting no change gives 0.44. That supports a large change's direction, and not its size. The other quantities are unchecked. No measured shift was compared for B. Measured with Gd alone, in other stacks: about −0.35 V from a cap of unknown dose, though +0.11 V without the gate's silicon overlayer (Caraveo-Frescas et al., Applied Physics Letters, 2012).", "limits": "There is no silicon channel, gate metal or fixed charge, and the layer was put at the interface by hand. The potentials have no explicit long-range electrostatics. PET-MAD's energies favour large dipoles more than r²SCAN's do, so it probably exaggerates differences between layers. The slab's free faces can set its gap. The melt's height is fixed by an assumed volume for each oxide, which the added thickness mostly repeats.", "note": "This is one small glass. Its step scatters from glass to glass by 0.6 to 1.2 V, depending on the layer, so only the mean of many is a prediction. A state's shares are of its weight inside VASP's PAW spheres, and another division would give other shares.", "zero_of_the_shifts": "The blank only adds HfO₂ to HfO₂, which should shift nothing, yet its vacuum step lies 0.26 ± 0.05 V from that of the stack with no layer, for an unknown cause. So the zero of these shifts is unsure by about that much, and those from the blank were mostly more negative than the measured ones.", "threshold_shift_of_all_cells_V": {"mean": -0.361, "standard_error": 0.087, "cells": 128, "mean_from_the_stack_with_no_layer": -0.096}, "r2SCAN": {"vacuum_step_hafnia_less_silica_eV": -1.591, "slab_gap_eV": 3.846, "highest_filled_state_shares": {"Si": 0.0, "O": 0.93, "Hf": 0.01, "Gd": 0.06, "B": 0.0}, "lowest_empty_state_shares": {"Si": 0.0, "O": 0.15, "Hf": 0.85, "Gd": 0.0, "B": 0.0}, "threshold_shift_V": 0.199, "largest_force_left_eV_per_angstrom": 0.234, "dopants": {"B": {"effective_coordination_number": 2.94, "oxygen_bond_angstrom": 1.391, "share_of_its_oxygens_on_Si": 0.17, "share_of_its_oxygens_on_Hf": 0.5}, "Gd": {"effective_coordination_number": 5.19, "oxygen_bond_angstrom": 2.301, "share_of_its_oxygens_on_Si": 0.29, "share_of_its_oxygens_on_Hf": 0.58}}, "Si_O_Si_bridges": 45, "oxygens_on_one_Si": 7, "O_O_bonds": 0}, "structure_from_the_learned_potentials": {"cell_angstrom": [10.5, 10.5, 29.0], "elements": "Si O O O O O O O O O Si Si O Si O O O O O Si O O Si Si Si O O Si O O O O O Si Si Si Si O O O Si O Si O O Si O Si O O O O O O O Si Si O O Si O Si Si O O Si O O O O O Si Hf Hf O Hf Hf O O O Hf O Hf O O O O O O O O O O O Hf Hf O O O O O O O O O O O Hf O O O Hf O Hf Hf O Hf O O Hf O Hf Hf O O Hf O O Hf O O Hf Hf O Hf O O O Hf O Hf O O Hf O O O O Gd O O Gd Gd O Gd B O O B Gd O O Gd O", "tags": "01001000000011111010000110011010001111010101011010101011001001100001111011121212221222222221112211222112122112121211121212221112211121211112122111111111111111111111", "positions_angstrom": [[1.001, 0.464, 6.224], [0.81, 9.23, 9.903], [0.733, 9.462, 5.597], [10.414, 1.648, 5.883], [4.438, 7.844, 11.916], [9.079, 9.995, 8.561], [3.467, 5.588, 7.436], [7.79, 6.24, 5.236], [2.524, 7.428, 5.611], [0.857, 7.606, 7.549], [3.625, 1.691, 6.688], [9.263, 5.832, 5.819], [10.041, 8.132, 11.616], [8.502, 8.83, 11.71], [9.738, 2.074, 12.178], [5.773, 3.835, 14.303], [2.562, 7.545, 10.162], [1.061, 4.887, 7.786], [7.937, 7.661, 12.668], [0.24, 6.236, 8.179], [2.949, 3.075, 7.174], [9.174, 3.035, 7.916], [0.988, 7.881, 5.946], [8.252, 1.608, 11.608], [3.595, 1.203, 11.84], [4.939, 6.402, 5.288], [7.831, 2.153, 5.858], [3.925, 8.786, 13.132], [1.151, 6.252, 11.669], [4.55, 7.909, 7.368], [7.127, 2.324, 12.534], [6.599, 3.22, 7.916], [0.977, 0.293, 7.83], [2.572, 4.368, 8.049], [0.565, 2.191, 11.227], [0.089, 10.406, 9.093], [1.98, 4.821, 11.185], [7.633, 8.828, 10.33], [10.41, 6.859, 5.226], [7.628, 9.258, 15.269], [3.802, 6.824, 6.403], [7.96, 2.083, 10.08], [9.294, 2.764, 6.292], [8.157, 4.645, 9.871], [5.089, 1.95, 6.02], [4.146, 7.912, 10.322], [4.454, 1.277, 10.437], [7.906, 3.385, 8.893], [2.053, 1.755, 11.709], [3.947, 0.714, 7.921], [4.435, 2.127, 12.853], [9.305, 6.053, 7.443], [0.158, 1.276, 9.969], [6.349, 5.993, 7.398], [2.706, 4.471, 9.716], [5.858, 2.396, 13.571], [7.565, 9.588, 8.892], [6.233, 4.165, 5.461], [10.478, 6.631, 9.695], [6.339, 5.727, 5.791], [6.504, 0.295, 8.666], [4.883, 0.321, 9.173], [0.917, 7.723, 10.61], [2.498, 0.951, 5.776], [7.126, 8.416, 7.873], [6.422, 2.822, 6.329], [9.533, 4.225, 5.566], [2.833, 4.624, 12.512], [5.316, 7.022, 9.598], [3.434, 10.205, 12.461], [4.462, 9.38, 9.725], [5.906, 7.376, 8.103], [1.664, 3.284, 19.472], [0.223, 6.085, 16.944], [0.176, 9.397, 20.155], [8.843, 7.027, 23.345], [5.388, 8.006, 19.45], [1.84, 8.281, 21.761], [4.204, 5.232, 15.508], [1.843, 0.307, 21.955], [3.592, 9.694, 22.244], [5.342, 8.282, 21.763], [7.088, 5.632, 17.718], [0.095, 5.877, 23.768], [3.592, 3.07, 23.716], [8.842, 5.555, 21.959], [0.092, 8.317, 23.717], [5.341, 3.031, 21.759], [7.088, 3.069, 23.715], [7.092, 8.32, 23.72], [3.594, 0.63, 23.769], [5.545, 9.459, 17.965], [7.265, 0.882, 16.82], [0.416, 4.772, 15.342], [3.592, 4.442, 22.244], [0.092, 9.692, 22.247], [8.77, 9.716, 18.368], [0.154, 7.126, 18.884], [0.093, 3.069, 23.714], [7.091, 0.63, 23.774], [1.843, 3.032, 21.759], [6.997, 9.371, 20.169], [0.087, 4.41, 20.191], [3.593, 5.88, 23.772], [2.272, 1.494, 18.652], [8.841, 8.282, 21.763], [5.344, 0.306, 21.955], [7.008, 0.332, 18.669], [5.332, 4.302, 17.944], [5.341, 5.556, 21.956], [3.592, 3.929, 20.058], [7.092, 9.692, 22.249], [9.304, 3.006, 14.923], [1.844, 7.027, 23.343], [5.47, 3.179, 19.617], [8.706, 6.662, 16.983], [8.86, 3.408, 19.607], [8.841, 0.305, 21.96], [3.66, 9.386, 19.999], [5.343, 1.777, 23.343], [3.419, 6.84, 19.373], [8.842, 1.778, 23.344], [5.342, 7.027, 23.345], [7.091, 5.881, 23.769], [10.338, 2.185, 19.046], [3.629, 0.094, 18.243], [3.734, 10.313, 16.272], [0.093, 0.63, 23.77], [1.843, 1.779, 23.342], [1.831, 4.63, 17.994], [7.39, 1.974, 19.665], [1.835, 8.066, 19.655], [7.091, 4.443, 22.244], [5.081, 1.368, 18.836], [0.093, 4.443, 22.244], [0.138, 0.073, 16.055], [7.025, 4.431, 20.128], [7.28, 7.004, 19.322], [8.921, 8.194, 19.596], [1.845, 5.557, 21.953], [3.669, 5.632, 17.634], [3.588, 8.321, 23.714], [8.841, 3.031, 21.761], [5.829, 10.058, 15.684], [2.658, 8.057, 13.887], [1.924, 9.268, 18.026], [6.602, 5.617, 15.644], [2.244, 6.757, 16.58], [0.239, 0.277, 18.243], [8.563, 4.278, 17.891], [5.304, 6.87, 17.762], [2.309, 5.835, 14.262], [1.719, 8.984, 15.758], [6.182, 1.184, 14.581], [8.754, 0.928, 15.237], [9.772, 4.224, 14.624], [5.089, 8.98, 14.203], [8.393, 10.467, 12.059], [5.523, 4.89, 15.152], [9.251, 5.652, 11.519], [0.616, 3.84, 11.06], [0.085, 7.477, 15.456], [8.323, 7.243, 14.855], [9.254, 5.122, 13.665]]}, "structure_after_r2SCAN": {"cell_angstrom": [10.5, 10.5, 29.0], "elements": "Si O O O O O O O O O Si Si O Si O O O O O Si O O Si Si Si O O Si O O O O O Si Si Si Si O O O Si O Si O O Si O Si O O O O O O O Si Si O O Si O Si Si O O Si O O O O O Si Hf Hf O Hf Hf O O O Hf O Hf O O O O O O O O O O O Hf Hf O O O O O O O O O O O Hf O O O Hf O Hf Hf O Hf O O Hf O Hf Hf O O Hf O O Hf O O Hf Hf O Hf O O O Hf O Hf O O Hf O O O O Gd O O Gd Gd O Gd B O O B Gd O O Gd O", "tags": "01001000000011111010000110011010001111010101011010101011001001100001111011121212221222222221112211222112122112121211121212221112211121211112122111111111111111111111", "positions_angstrom": [[1.001, 0.464, 6.224], [0.83, 9.205, 9.873], [0.733, 9.462, 5.597], [10.414, 1.648, 5.883], [4.578, 7.882, 11.856], [9.079, 9.995, 8.561], [3.467, 5.588, 7.436], [7.79, 6.24, 5.236], [2.524, 7.428, 5.611], [0.857, 7.606, 7.549], [3.625, 1.691, 6.688], [9.263, 5.832, 5.819], [10.07, 8.192, 11.63], [8.512, 8.846, 11.702], [9.789, 2.0, 12.198], [5.931, 3.963, 14.225], [2.589, 7.545, 10.202], [1.061, 4.887, 7.786], [7.937, 7.622, 12.585], [0.24, 6.236, 8.179], [2.949, 3.075, 7.174], [9.174, 3.035, 7.916], [0.988, 7.881, 5.946], [8.295, 1.624, 11.558], [3.687, 1.287, 11.808], [4.939, 6.402, 5.288], [7.831, 2.153, 5.858], [4.043, 8.812, 13.057], [1.145, 6.236, 11.661], [4.55, 7.909, 7.368], [7.227, 2.423, 12.478], [6.599, 3.22, 7.916], [0.977, 0.293, 7.83], [2.572, 4.368, 8.049], [0.614, 2.155, 11.229], [0.095, 10.385, 9.087], [1.968, 4.804, 11.16], [7.639, 8.855, 10.334], [10.41, 6.859, 5.226], [7.734, 9.408, 14.92], [3.802, 6.824, 6.403], [8.004, 2.064, 10.038], [9.294, 2.764, 6.292], [8.12, 4.643, 9.865], [5.089, 1.95, 6.02], [4.177, 7.914, 10.294], [4.499, 1.304, 10.388], [7.906, 3.385, 8.893], [2.097, 1.699, 11.701], [3.947, 0.714, 7.921], [4.483, 2.385, 12.674], [9.305, 6.053, 7.443], [0.165, 1.239, 9.988], [6.349, 5.993, 7.398], [2.702, 4.47, 9.701], [5.891, 2.554, 13.441], [7.565, 9.588, 8.892], [6.233, 4.165, 5.461], [10.487, 6.646, 9.693], [6.339, 5.727, 5.791], [6.504, 0.295, 8.666], [4.894, 0.321, 9.151], [0.936, 7.718, 10.617], [2.498, 0.951, 5.776], [7.126, 8.416, 7.873], [6.422, 2.822, 6.329], [9.533, 4.225, 5.566], [2.868, 4.606, 12.447], [5.333, 7.003, 9.586], [3.697, 10.313, 12.493], [4.471, 9.378, 9.685], [5.906, 7.376, 8.103], [1.868, 3.483, 19.121], [0.308, 6.152, 16.875], [0.326, 9.646, 19.71], [9.028, 7.313, 22.9], [5.53, 8.318, 19.148], [2.024, 8.567, 21.315], [4.391, 5.432, 15.359], [2.027, 0.593, 21.51], [3.776, 9.98, 21.799], [5.526, 8.568, 21.317], [7.218, 5.907, 17.719], [0.28, 6.163, 23.323], [3.776, 3.356, 23.27], [9.027, 5.841, 21.513], [0.277, 8.603, 23.272], [5.525, 3.317, 21.314], [7.273, 3.355, 23.269], [7.276, 8.606, 23.275], [3.778, 0.916, 23.324], [5.693, 9.702, 17.57], [7.408, 1.069, 16.397], [0.555, 4.869, 15.224], [3.777, 4.728, 21.799], [0.277, 9.978, 21.801], [8.909, 10.011, 17.989], [0.381, 7.305, 18.642], [0.277, 3.355, 23.268], [7.276, 0.916, 23.328], [2.027, 3.318, 21.314], [7.129, 9.707, 19.753], [0.3, 4.657, 19.79], [3.777, 6.166, 23.326], [2.453, 1.766, 18.218], [9.026, 8.568, 21.317], [5.529, 0.592, 21.509], [7.161, 0.6, 18.248], [5.524, 4.525, 17.614], [5.526, 5.842, 21.51], [3.788, 4.228, 19.614], [7.276, 9.978, 21.803], [9.446, 3.111, 14.836], [2.028, 7.313, 22.897], [5.656, 3.38, 19.201], [8.712, 7.264, 17.186], [9.11, 3.686, 19.181], [9.026, 0.591, 21.514], [3.824, 9.691, 19.619], [5.527, 2.063, 22.897], [3.586, 7.132, 19.077], [9.026, 2.064, 22.899], [5.526, 7.313, 22.899], [7.275, 6.167, 23.323], [10.537, 2.461, 18.654], [3.774, 0.347, 17.843], [3.845, 10.537, 15.913], [0.277, 0.916, 23.324], [2.028, 2.065, 22.897], [1.981, 4.832, 17.681], [7.594, 2.307, 19.124], [1.992, 8.346, 19.275], [7.275, 4.729, 21.799], [5.241, 1.598, 18.462], [0.278, 4.729, 21.798], [0.238, 0.17, 15.614], [7.246, 4.723, 19.597], [7.314, 7.28, 19.28], [9.049, 8.372, 19.042], [2.029, 5.843, 21.507], [3.824, 5.858, 17.424], [3.773, 8.607, 23.269], [9.026, 3.317, 21.315], [5.93, 10.154, 15.435], [2.66, 8.123, 13.615], [2.091, 9.534, 17.659], [6.814, 5.741, 15.574], [2.375, 6.923, 16.394], [0.384, 0.542, 17.799], [9.098, 4.835, 17.56], [5.506, 7.082, 17.542], [2.369, 5.892, 14.142], [1.784, 9.079, 15.452], [6.08, 1.23, 14.302], [8.884, 1.01, 14.743], [9.904, 4.327, 14.546], [5.138, 8.817, 14.211], [8.372, 10.487, 12.081], [5.709, 5.045, 15.069], [9.132, 5.758, 11.504], [0.637, 3.791, 11.042], [0.101, 7.505, 15.38], [8.376, 7.341, 14.811], [9.335, 5.218, 13.615]]}, "run_times": ["melt and quench of 2 cells with the learned potential PET-MAD, 64 runs (164 atoms): 2,567 to 9,556 s each on 4 vCPUs (AMD EPYC, Intel Xeon).", "r²SCAN relaxation in VASP, 128 runs (164 atoms): 756 to 5,720 s each on 16 vCPUs (AMD EPYC, Intel Xeon).", "HSE06 single point in VASP, 4 runs (164 atoms): 1,456 to 2,248 s each on 16 vCPUs (AMD EPYC, Intel Xeon)."]}